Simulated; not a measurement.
{"formula": "Zr3TiPd2", "space_group": "Cmmm", "property": "Bader charges", "method": {"name": "r²SCAN, with Bader's analysis of the density", "program": "our DFT code", "known_error": "In our tests on over 100 crystals, our DFT code's and VASP's mean charges of an element differed by 0.01 e in the median, and by about 0.3 e at most, in perchlorates, where our DFT code's match a calculation with all the electrons."}, "notes": ["Sites are numbered by element in the order of the structure's list, and are given only where an element's atoms differ by 0.05 e or more.", "A Bader charge is not an oxidation state: in a salt it's usually smaller, and in an alloy it also counts how the atoms share the space.", "Our own script averages the atoms' charges, and gives any maximum of the density on a bond between two like atoms of a non-metal or metalloid to those atoms.", "Electrons between the atoms, as in an electride, count as an atom's unless the density has a maximum there."], "caution": "The crystal's structure or ground state is in some doubt; see the notes after the results.", "structure": {"cell": {"a": 4.726, "b": 14.977, "c": 3.257}, "sites": [["Zr", "2a", 0, 0, 0], ["Zr", "4i", 0, 0.328, 0], ["Ti", "2c", 0.5, 0, 0.5], ["Pd", "4j", 0, 0.1506, 0.5]], "relaxed_in": "r²SCAN", "starting_structure": "a calculated one from the Alexandria database"}, "values": {"mean_charges_e": {"Zr": 1.09, "Ti": 0.32, "Pd": -1.79}, "charges_of_unlike_sites_e": {"Zr1": 0.89, "Zr2": 1.18}, "mean_basin_volumes_Å3": {"Zr": 16.8, "Ti": 15.7, "Pd": 24.6}}, "ground_state": {"method": "r²SCAN", "program": "our DFT code", "energy_above_hull_meV_per_atom": 87, "magnetic_order": "antiferromagnetic"}, "notes_on_the_results": {"notes": ["The remaining notes are on the crystal's structure and ground state.", "Another structure of this formula, one from OQMD in space group P4mm, lies 68 meV per atom below the crystal.", "Only some starts reach its moments, and DFT often gives such a metal moments that the real one lacks, so this one's may not be real."]}, "run_times": {"this_property": ["Our DFT code, r²SCAN single point with Bader charges (12 atoms, 384 k-points, spin-polarised): 35 s on 16 vCPUs (AMD EPYC)."]}}